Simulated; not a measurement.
{"formula": "Sr2Rh3PdGa4", "space_group": "P-4m2", "property": "orbital make-up of the electronic states", "method": {"name": "r²SCAN, with Löwdin's projections of the states", "program": "our DFT code", "known_error": "In our tests on 61 crystals, our DFT code and VASP agreed within 0.05 eV on a centre and 1 point on a share nine times in ten, but another choice of orbitals often changes a share by 10 to 60% of itself, and typically moves a centre by 0.1 eV, or by 0.3 for an early metal's d and 0.7 for a metal's p."}, "notes": ["Our DFT code projects the states on free atoms' orbitals, made orthogonal by Löwdin's method, and our own script averages over energy, so counts and shares are approximate.", "A shell's centre is the mean energy of the middle 80% of its filled states, over all its element's atoms, and its marks are the means around their 10% and 90% points. Its count includes its share of the bonds, so a formally empty shell has one too.", "Energies are from the Fermi level, and states are counted down to −12 eV, or −17 for Ga 4s and Ga 4p. A shell may have gaps between its marks, so its centre is a mean and needn't be a level. Weight in a distant band can pull a mark far out, and the centre too.", "Densities of states are of both spins, and are converged to about 5%, except beside narrow peaks and in dips. Those at the Fermi level are averaged over about 0.1 eV, so beside a steep edge they take in its tail.", "The rest of the states lies in shells that aren't named, such as most elements' outer s, or in no orbital, as between the atoms. Most metals' empty p shells aren't projected on, so their neighbours' counts and shares take in part of that weight.", "The empty d shell of Sr is projected on for the shares, and not for the counts.", "The d shell of Sr is wide enough to take in part of the neighbours' states, so its weight at the Fermi level can be too high."], "structure": {"cell": {"a": 4.323, "c": 10.22}, "sites": [["Sr", "2g", 0, 0.5, 0.2471], ["Rh", "1a", 0, 0, 0], ["Rh", "2g", 0, 0.5, 0.6249], ["Pd", "1b", 0.5, 0.5, 0], ["Ga", "1c", 0.5, 0.5, 0.5], ["Ga", "1d", 0, 0, 0.5], ["Ga", "2g", 0, 0.5, 0.873]], "relaxed_in": "r²SCAN", "starting_structure": "a calculated one from the Alexandria database"}, "values": {"filled_shells": {"Rh 4d": {"electrons_per_atom": 8.6, "centre_eV": -2.35, "lower_mark_eV": -4.0, "upper_mark_eV": -1.3}, "Pd 4d": {"electrons_per_atom": 9.3, "centre_eV": -3.52, "lower_mark_eV": -4.7, "upper_mark_eV": -2.1}, "Ga 4s": {"electrons_per_atom": 1.3, "centre_eV": -6.69, "lower_mark_eV": -8.3, "upper_mark_eV": -2.4}, "Ga 4p": {"electrons_per_atom": 2.1, "centre_eV": -2.9, "lower_mark_eV": -5.6, "upper_mark_eV": -0.6}}, "states_at_the_fermi_level_per_eV_per_atom": 0.39, "mean_states_per_eV_per_atom_in_ranges_from_the_fermi_level": {"−1.5 to 0 eV": 0.43, "−0.3 to 0 eV": 0.38, "0 to 0.3 eV": 0.41, "0 to 1.5 eV": 0.51}, "shares_at_the_fermi_level_percent": {"Ga 4p": 39, "Rh 4d": 30, "Sr 4d": 15, "Ga 4s": 6, "Pd 4d": 3, "the rest": 8}, "states_at_the_fermi_level_per_eV_per_atom_of_its_element": {"Sr 4d": 0.29, "Rh 4d": 0.38, "Pd 4d": 0.1, "Ga 4s": 0.057, "Ga 4p": 0.38}}, "ground_state": {"method": "r²SCAN", "program": "our DFT code", "energy_above_hull_meV_per_atom": 33, "magnetic_order": "none"}, "notes_on_the_results": {"notes": ["Within 1.5 eV of the Fermi level the density of states, per eV and atom and averaged over about 0.1 eV, is highest (0.70) at −1.25 eV. Within 1.5 eV of the Fermi level it is lowest (0.34) at −0.55 eV."]}, "run_times": {"this_property": ["Our DFT code, r²SCAN single point with density of states, 2 runs (10 atoms, 256 k-points, 1,575-point k-mesh for the density of states): 35 to 38 s each on 16 vCPUs (AMD EPYC).", "Of these, the runs added for the analysis of the shells (methods run: r²SCAN) used 10 vCPU-minutes.", "Of these, the runs added for the analysis of the Fermi level (methods run: r²SCAN) used 9.3 vCPU-minutes.", "A calculation may also rest on runs that weren't added for it."]}}